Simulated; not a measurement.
{"formula": "V12Ga3Al", "space_group": "Pmmm", "property": "Bader charges", "method": {"name": "r²SCAN, with Bader's analysis of the density", "program": "our DFT code", "known_error": "In our tests on over 100 crystals, our DFT code's and VASP's mean charges of an element differed by 0.01 e in the median, and by about 0.3 e at most, in perchlorates, where our DFT code's match a calculation with all the electrons."}, "notes": ["Sites are numbered by element in the order of the structure's list, and are given only where an element's atoms differ by 0.05 e or more.", "A Bader charge is not an oxidation state: in a salt it's usually smaller, and in an alloy it also counts how the atoms share the space.", "Our own script averages the atoms' charges, and gives any maximum of the density on a bond between two like atoms of a non-metal or metalloid to those atoms.", "Electrons between the atoms, as in an electride, count as an atom's unless the density has a maximum there.", "The remaining notes are on the crystal's structure and ground state.", "r²SCAN can give a metal moments that are too large, or that the real one lacks, and can choose the wrong order."], "caution": "The crystal's structure or ground state is in some doubt; see the notes after the results.", "values": {"mean_charges_e": {"V": 0.33, "Ga": -1.2, "Al": -0.39}, "charges_of_unlike_sites_e": {"V1": 0.4, "V2": 0.27, "V3": 0.41, "V4": 0.3, "V5": 0.31}, "mean_basin_volumes_Å3": {"V": 12.8, "Ga": 17.8, "Al": 14.9}}, "structure": {"cell": {"a": 4.776, "b": 4.807, "c": 9.66}, "sites": [["V", "2m", 0, 0.2495, 0], ["V", "2n", 0, 0.2503, 0.5], ["V", "2s", 0.5, 0, 0.1252], ["V", "2s", 0.5, 0, 0.3733], ["V", "4x", 0.2534, 0.5, 0.25], ["Ga", "1f", 0.5, 0.5, 0], ["Ga", "2q", 0, 0, 0.25], ["Al", "1h", 0.5, 0.5, 0.5]], "relaxed_in": "r²SCAN", "starting_structure": "a calculated one from the Alexandria database"}, "ground_state": {"method": "r²SCAN", "program": "our DFT code", "energy_above_hull_meV_per_atom": 49, "magnetic_order": "antiferromagnetic"}, "notes_on_the_results": {"notes": ["The remaining notes are on the crystal's structure and ground state.", "In its magnetic order, a distortion shifts atoms by up to 0.09 Å, which is averaged out in the structure that is given."]}, "run_times": {"this_property": ["Our DFT code, r²SCAN single point with Bader charges (16 atoms, 512 k-points, spin-polarised): 6.2 min on 16 vCPUs (Intel Xeon)."]}}